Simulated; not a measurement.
{"formula": "TlGaCl4", "space_group": "Pnma", "property": "band gap under pressure", "method": {"name": "r²SCAN+rVV10, from cells of slightly less and more volume with the shape and atoms relaxed, at 0 K", "program": "dft", "known_error": "In our tests of r²SCAN on nine mostly stiff crystals without moments, the gap's dE/d ln V was on average 1.0 eV from the measured one and its dE/dP 7 meV per GPa, though a soft crystal's error per GPa can be many times that."}, "notes": ["The slopes leave out spin–orbit coupling, which can change them.", "The remaining notes are on the crystal's structure and ground state.", "Without spin–orbit coupling, the gap in r²SCAN+rVV10 of a halide of Tl or Pb is typically about 10% too narrow.", "With spin–orbit coupling a gap in r²SCAN+rVV10 is usually too narrow, so it needn't be nearer the real one than the gap without."], "caution": "Some of these results are doubtful; see the notes after them.", "structure": {"cell": {"a": 10.564, "b": 6.959, "c": 9.275}, "sites": [["Tl", "4c", 0.1923, 0.25, 0.2113], ["Ga", "4c", 0.066, 0.25, 0.6869], ["Cl", "4c", 0.2409, 0.25, 0.5625], ["Cl", "4c", 0.3971, 0.25, 0.9471], ["Cl", "8d", 0.0675, -0.0016, 0.8275]], "relaxed_in": "r²SCAN+rVV10", "starting_structure": "a calculated one from the Materials Project"}, "values": {"gap_slope_with_pressure_meV_per_GPa": -67.9, "gap_slope_with_log_volume_eV": 1.14, "least_direct_gap_slope_with_log_volume_eV": 1.06, "hydrostatic_bulk_modulus_GPa": 16.8}, "ground_state": {"method": "r²SCAN+rVV10", "program": "dft", "energy_above_hull_meV_per_atom": 0, "band_gap_eV": 4.68, "band_gap_with_spin_orbit_eV": 4.45, "magnetic_order": "none"}, "notes_on_the_results": {"notes": ["With 2% less and more volume (steps of 0.02 in ln V), and the shape and atoms relaxed, the pressure changes by +0.36 and −0.31 GPa, which is a bulk modulus of 16.8 GPa. Each 1% of volume changes a by 0.26%, b by 0.33% and c by 0.41%.", "The r²SCAN+rVV10 gap changes by −25 meV when squeezed and by +21 meV when stretched, so dE/d ln V is 1.14 eV and dE/dP is −67.9 meV per GPa.", "The least direct gap changes by −23 meV when squeezed and by +19 meV when stretched, so its dE/d ln V is 1.06 eV and its dE/dP is −63.0 meV per GPa.", "A small strain leads to a lower energy, so the structure may be unstable, and these results are for it with its symmetry kept."]}, "run_times": {"this_property": ["r²SCAN+rVV10 relaxation in a fixed cell, 8 runs (24 atoms, 60 k-points): from 15 s (1 step) to 40 s (5 steps) on 16 vCPUs (AMD EPYC), summing to 3.5 min.", "r²SCAN+rVV10 single point with band energies, 3 runs (24 atoms, 16 k-points): from 11 s (bands at 20 k-points) to 15 s (bands at 34 k-points) on 16 vCPUs (AMD EPYC), summing to 40 s.", "Together these used 67 vCPU-minutes."]}}